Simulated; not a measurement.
{"formula": "PbCu2O2", "space_group": "C2/c", "property": "relaxed structure and ground state", "method": {"name": "rVV10", "program": "VASP 6.6.1", "in_general": "The crystal is relaxed with density functional theory in VASP, a plane-wave PAW code, using rVV10, a nonlocal van der Waals functional, with spin. DFT starts from a learned potential's guess (PET-MAD or PET-OMat) where that lies near the starting structure, and from the starting structure too where the guess goes far. A few collinear magnetic orders are tried wherever a moment survives, and the relaxation keeps the starting symmetry unless such an order lowers it. All this is at 0 K, for perfectly ordered crystals, without zero-point energy, spin–orbit coupling or a Hubbard U. VASP gives the energies, forces and stresses, and our own optimiser moves the atoms and the cell, with the stress corrected for the finite cutoff.", "caveats": ["Spin–orbit coupling, which is left out, may narrow or close this gap. In our tests on 186 insulators with lead, pooled over methods from PBE and r²SCAN to hybrids and G₀W₀, it took 0.3 eV off the gap in the median, and up to 1.4."]}, "structure": {"cell": {"a": 8.273, "b": 8.438, "c": 6.145, "beta": 132.66}, "sites": [["Pb", "4e", 0, 0.3783, 0.25], ["Cu", "4a", 0, 0, 0], ["Cu", "4c", 0.25, 0.25, 0], ["O", "8f", 0.1746, 0.1788, 0.2089]], "relaxed_in": "rVV10", "starting_structure": "a measured one from the Crystallography Open Database", "before_relaxation": {"space_group": "C2/c", "cell": {"a": 8.222, "b": 8.289, "c": 6.015, "beta": 132.62}, "sites": [["Pb", "4e", 0, 0.3725, 0.25], ["Cu", "4a", 0, 0, 0], ["Cu", "4c", 0.25, 0.25, 0], ["O", "8f", 0.1708, 0.1833, 0.2101]]}}, "values": {"volume_Å3_per_atom": 15.77, "density_g_per_cm3": 7.71, "formation_energy_eV_per_atom": -0.825, "band_gap_eV": 0.58, "least_direct_gap_eV": 0.77, "magnetic_order": "none"}, "measured": ["Measured at an unlisted temperature: a = 8.222 Å, b = 8.289 Å, c = 6.015 Å and β = 132.62° (Szillat and Teske, Zeitschrift für anorganische und allgemeine Chemie 620, 1307, 1994; COD 1535315). The relaxed volume is 4.6% larger. In the measured cell, the relaxed fractional coordinates put every atom within 0.06 Å of its measured place."], "notes_on_the_results": {"notes": ["Relaxed PbCu₂O₂: space group C2/c, 10 atoms in the primitive cell, 15.77 Å³ per atom, 7.71 g/cm³", "Neighbours: Pb has 4 O (2 at 2.34 and 2 at 2.53 Å) [PbO₄, all to one side, with angles of 80, 85, 88 and 158°]. Cu1 has 2 O at 1.87 Å (180° apart). Cu2 has 2 O at 1.87 Å (180° apart). O has 2 Cu at 1.87 Å (104° apart) and 2 Pb at 2.34 and 2.53 Å. The shortest Cu–Cu distance is 2.95 Å, Pb–Cu 3.45 Å and Pb–Pb 3.70 Å.", "Formation energy: −0.825 eV per atom, from fcc Pb (space group Fm-3m), fcc Cu (space group Fm-3m) and O₂ molecules.", "Magnetism: no moments survive from a start with parallel spins.", "Band gap (rVV10): 0.58 eV, indirect, from a point near k = (0.29, 0.02, −0.44) to the zone-boundary point k = (0, 1, 0). The least direct gap is 0.77 eV, at the zone-boundary point k = (0, 1, 0). Spin–orbit coupling, which is left out, may narrow or close this gap. In our tests on 186 insulators with lead, pooled over methods from PBE and r²SCAN to hybrids and G₀W₀, it took 0.3 eV off the gap in the median, and up to 1.4. Here k is in the reciprocal axes of the conventional cell."]}, "run_times": {"this_calculation": ["VASP, rVV10 single point, 2 runs (10 atoms): 49 s (3×3×3 k-mesh, spin-polarised, light settings) and 1.9 min (5×5×5 k-mesh) on 16 vCPUs (Intel Xeon).", "The learned potential PET-OMat, finite-difference Hessian to precondition DFT's relaxation (10 atoms): 10 s on 4 vCPUs (Intel Xeon).", "VASP, rVV10 relaxation (10 atoms, 3×3×3 k-mesh, 3 steps): 84 s on 16 vCPUs (Intel Xeon).", "VASP, rVV10 single point with band energies (10 atoms, 5×5×5 k-mesh, bands at 323 k-points): 4.5 min on 16 vCPUs (Intel Xeon).", "Together these used 2.3 vCPU-hours."]}}